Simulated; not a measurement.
{"what": "The passage of one Pt atom through monolayer h-BN with no defect, at 2% biaxial tension.", "series": ["Metals through monolayer h-BN with no defect, at 2% biaxial tension (the metal changes)", "Pt through monolayer h-BN with no defect, under biaxial tension (the strain changes)"], "method": "Plane-wave PAW DFT in our DFT code, with a smooth cutoff about 570 eV, Gaussian smearing of 0.01 eV, a dipole correction and a search for lower electronic states at each minimum and top. Structures, and every value that names no other method, are from r²SCAN+rVV10 on Γ alone, at its own lattice constant. The values of HSE06+rVV10, rev-vdW-DF2, RPBE are single points at those structures, and not their own minima or saddles. HSE06's rVV10 has our DFT code's own fitted damping. RPBE has no dispersion. The periodic cell is neutral, with one guest, and the sheet free-standing, with no substrate, metal film or field. Energies are static, with no zero-point or thermal terms, and with collinear spin and no spin–orbit coupling.", "search": "The learned potential PET-MAD-S 1.6 proposed the structures: it dropped the atom on up to ten spots of each face (or of one, where they're alike) and put it at 16 random places in the sheet, all within 2.3 Å of the cell's middle, and relaxed 3 ways through, of which 1 had its minima relaxed in DFT. The minima and tops given here were then relaxed in r²SCAN+rVV10, with every atom free and the cell fixed, the tops by a climbing elastic band. The atom was also dropped on any of the usual sites that those lacked in r²SCAN+rVV10 itself. The path is the lowest over all those hops, which may be joined through copies by symmetry. Hops that looked far lower than the highest weren't climbed. No path was tried on which the atom stays behind in place of one of the sheet's, so a lower route may exist.", "lab_check": "The barriers are unchecked, as we found no measured one for a metal's passage through a known opening. Against related measurements, mostly on supported sheets or bulk crystals, r²SCAN+rVV10 missed two of our marks. Taking a top under the free atom's energy plus 0.3 eV as passable, it gave 4 of 5 reported outcomes (3 of them inferred with DFT's help), but not the only one that was blocked, Au at bilayer silica. For K on graphene it gave a binding 46% (0.46 eV) stronger, and a height just over 7% lower, than those on graphite, against marks of 25% and 7%. It met our marks on 6 bond lengths in graphene's holes (1.2% off on average; 4 are EXAFS fits of N-doped carbon powders) and on adatoms' sites and magnetism (5 of 6 right, but not Co's site).", "known_errors": "The search can miss a lower path or minimum. A second one, with other random starts and twice the effort, moved 5 of 58 random cases' barriers by over 0.1 eV: one down by 0.4 eV (53%), and four up by 8 to 14%. Another learned potential led DFT to a barrier over 0.1 eV lower in 2 of 27 (by 4 to 5%), and to such a deeper minimum in 1 of 28 (by 7% of its binding). Cells about twice as large moved 10 barriers by 0.05 eV on average (1.5% of their mean, but 45% of the smallest), and their binding energies by up to 7%, though the cases that depend most on the k-mesh weren't among them. In 4 cases VASP, on the same structures, differed by up to 0.02 eV in the barrier (at most 8%) and up to 0.13 eV in the binding energy (29% of that one).", "definitions": "A minimum counts if the guest has pulled none of the sheet's atoms from its place, or else only where no other was found. A landing is the lowest such one that an atom dropped from that side relaxed into, which can lie within the sheet, or at which the proposed paths stopped at over 0.5 Å from the middle on that side, if the way from there has the same top. A barrier is the path's top over that landing, so it leaves out the energy to get away again afterwards. The binding energy is the free atom's and the empty sheet's, less that of the deepest minimum that counts, which needn't lie on the path. A height is over the sheet's middle plane, as that lies about the atom. The solid metal is fcc Pt.", "empty_sheet": {"cell": "B36N36", "unstrained_lattice_constant_A": 2.499, "faces_are_alike": true, "widest_straight_channel_radius_to_the_nuclei_A": 1.47, "buckling_A": 0.0, "cell_moment_muB": {"r²SCAN+rVV10": 0.0, "HSE06+rVV10": 0.0, "rev-vdW-DF2": 0.0, "RPBE": 0.0}, "highest_filled_and_lowest_empty_level_from_the_upper_vacuum_eV": {"r²SCAN+rVV10": [-6.12, -0.92], "HSE06+rVV10": [-6.66, -1.05]}}, "free_atom_moment_muB": {"r²SCAN+rVV10": 2.0, "HSE06+rVV10": 2.0, "rev-vdW-DF2": 2.0, "RPBE": 2.0}, "energies": {"barrier_from_above_eV": {"r²SCAN+rVV10": 5.66, "HSE06+rVV10": 5.99, "rev-vdW-DF2": 5.67, "RPBE": 5.67}, "binding_energy_eV": {"r²SCAN+rVV10": 1.85, "HSE06+rVV10": 1.69, "rev-vdW-DF2": 1.91, "RPBE": 1.14}, "top_over_the_free_atom_eV": {"r²SCAN+rVV10": 3.81, "HSE06+rVV10": 4.3, "rev-vdW-DF2": 3.76, "RPBE": 4.53}, "deepest_minimum_over_the_solid_metal_eV": {"r²SCAN+rVV10": 4.26}, "top_over_the_solid_metal_eV": {"r²SCAN+rVV10": 9.92}}, "agreement": {"barrier_from_above": "The 4 functionals span 0.33 eV (6% of r²SCAN+rVV10's value), and agree on the sign.", "binding_energy": "The 4 functionals span 0.77 eV (42% of r²SCAN+rVV10's value), and agree on the sign.", "top_over_the_free_atom": "The 4 functionals span 0.77 eV (20% of r²SCAN+rVV10's value), and agree on the sign."}, "rates": {"about": "log₁₀ of the passages a second of an atom at the upper landing, by Arrhenius's law with an assumed, and not calculated, attempt frequency of 10¹³ per second. It leaves out getting away on the far side, and the atom's leaving by easier ways.", "at_100_C": {"r²SCAN+rVV10": -63.4, "HSE06+rVV10": -67.9, "rev-vdW-DF2": -63.6, "RPBE": -63.6, "spread_in_decades": 4.5}, "at_400_C": {"r²SCAN+rVV10": -29.4, "HSE06+rVV10": -31.8, "rev-vdW-DF2": -29.5, "RPBE": -29.5, "spread_in_decades": 2.5}}, "landing_from_above": {"height_A": 1.97, "nearest_neighbours_A": {"N": [2.0]}, "guest_hirshfeld_moment_muB": 0.0, "guest_bader_charge_e": -0.09, "largest_move_of_a_sheet_atom_A": 0.11, "cell_moment_muB": {"r²SCAN+rVV10": 0.0, "HSE06+rVV10": 0.0, "rev-vdW-DF2": 0.0, "RPBE": 0.0}, "highest_filled_and_lowest_empty_level_from_the_upper_vacuum_eV": {"r²SCAN+rVV10": [-5.47, -3.32], "HSE06+rVV10": [-5.86, -2.93]}}, "top_of_the_path": {"height_A": -0.31, "nearest_neighbours_A": {"B": [1.92, 1.99], "N": [1.97, 2.16]}, "guest_hirshfeld_moment_muB": 0.0, "guest_bader_charge_e": -0.27, "sheet_bonds_opened": ["B–N from 1.47 to 3.38 Å", "B–N from 1.47 to 3.11 Å"], "largest_move_of_a_sheet_atom_A": 2.04, "cell_moment_muB": {"r²SCAN+rVV10": 0.0, "HSE06+rVV10": 0.0, "rev-vdW-DF2": 0.0, "RPBE": 0.0}, "highest_filled_and_lowest_empty_level_from_the_upper_vacuum_eV": {"r²SCAN+rVV10": [-5.11, -2.8], "HSE06+rVV10": [-5.83, -2.61]}, "energy_of_bending_the_sheet_alone_eV": 10.91}, "path": {"about": "From above to below, in r²SCAN+rVV10. Energies count from the landing from above, and the images' include the smearing's entropy.", "steps": [{"minimum_eV": 0.0, "height_A": 1.97, "nearest_neighbours_A": {"N": [2.0]}}, {"hop": "climbed", "top_eV": 5.66, "images_height_A": [1.97, 2.03, 1.98, 1.91, 1.49, 0.65, -0.31, -0.98], "images_eV": [0.0, 0.89, 0.13, 1.78, 4.93, 5.19, 5.66, 5.22], "images_cell_moment_muB": [0, 0, 0, 0, 0, 0, 0, 0], "its_dips_relaxed": [{"minimum_eV": 0.0, "height_A": 1.97, "nearest_neighbours_A": {"N": [2.0]}}]}, {"minimum_eV": 5.22, "height_A": -0.98, "nearest_neighbours_A": {"B": [1.92, 2.01, 2.39], "N": [2.05, 2.13]}}, {"hop": "climbed", "top_eV": 5.55, "images_height_A": [-0.98, -1.13, -1.46, -1.82, -2.07, -2.03, -1.97], "images_eV": [5.22, 5.26, 5.55, 3.51, 1.32, 0.17, 0.0], "images_cell_moment_muB": [0, 0, 0, 0, 0, 0, 0]}, {"minimum_eV": 0.0, "height_A": -1.97, "nearest_neighbours_A": {"N": [2.0]}}]}, "structures": {"about": "Cartesian positions in Å, from r²SCAN+rVV10, of the guest and of 24 of the sheet's atoms about its way.", "cell": [[15.296, 0.0, 0.0], [-7.648, 13.247, 0.0], [0.0, 0.0, 14.0]], "empty": ["B 0.00 1.47 0.00", "N 1.27 0.74 0.00", "B -1.27 3.68 0.00", "N 0.00 2.94 0.00", "B 2.55 -2.94 0.00", "B 1.27 -0.74 0.00", "N 2.55 -1.47 0.00", "B 2.55 1.47 0.00", "N 3.82 0.74 0.00", "B 1.27 3.68 0.00", "N 2.55 2.94 0.00", "B 3.82 -0.74 0.00", "N -3.82 0.74 0.00", "B -2.55 -2.94 0.00", "N -1.27 -3.68 0.00", "B -3.82 -0.74 0.00", "N -2.55 -1.47 0.00", "B -2.55 1.47 0.00", "N -1.27 0.74 0.00", "N -2.55 2.94 0.00", "B 0.00 -2.94 0.00", "N 1.27 -3.68 0.00", "B -1.27 -0.74 0.00", "N 0.00 -1.47 0.00"], "landing_from_above": ["Pt 0.00 -1.47 2.03", "B 0.00 1.48 0.01", "N 1.28 0.75 0.01", "B -1.28 3.68 -0.01", "N 0.00 2.95 -0.01", "B 2.56 -2.95 0.01", "B 1.31 -0.72 0.10", "N 2.57 -1.47 0.01", "B 2.55 1.48 0.00", "N 3.83 0.74 0.00", "B 1.28 3.68 -0.01", "N 2.55 2.95 -0.01", "B 3.83 -0.74 0.00", "N -3.83 0.74 0.01", "B -2.56 -2.95 0.01", "N -1.28 -3.69 0.02", "B -3.83 -0.74 0.01", "N -2.57 -1.47 0.02", "B -2.55 1.48 0.00", "N -1.28 0.75 0.02", "N -2.55 2.95 -0.01", "B 0.00 -2.98 0.11", "N 1.28 -3.69 0.02", "B -1.31 -0.72 0.11", "N 0.00 -1.47 0.03"], "top_of_the_path": ["Pt 0.42 -0.44 -0.64", "B -0.05 1.66 0.48", "N 1.20 0.98 0.49", "B -1.32 3.78 0.32", "N -0.05 3.09 0.37", "B 2.67 -3.12 -0.41", "B 1.54 -1.69 -1.57", "N 2.81 -1.74 -0.98", "B 2.48 1.52 0.15", "N 3.73 0.70 -0.17", "B 1.26 3.76 0.25", "N 2.53 3.01 0.17", "B 3.84 -0.78 -0.42", "N -3.87 0.79 0.21", "B -2.50 -2.90 -0.17", "N -1.24 -3.68 -0.35", "B -3.86 -0.68 0.10", "N -2.56 -1.40 -0.02", "B -2.64 1.58 0.36", "N -1.38 0.88 0.50", "N -2.60 3.03 0.33", "B 0.09 -3.19 -0.82", "N 1.36 -3.80 -0.33", "B -1.45 -0.50 0.03", "N 0.30 -2.21 -1.88"]}, "run_times": ["relaxation with r²SCAN+rVV10 in our DFT code (2 atoms): 4 s on 8 vCPUs (AMD EPYC).", "starting structures, relaxed by the learned potential PET-MAD-S 1.6 (72 atoms): 57 s on 4 vCPUs (AMD EPYC).", "r²SCAN+rVV10 relaxations in our DFT code, with searches for lower electronic states, 9 runs (72 to 73 atoms): 24 to 1,472 s each on 16 vCPUs (AMD EPYC, Intel Xeon).", "a search for resting places and paths, by the learned potential PET-MAD-S 1.6 (73 atoms): 650 s on 8 vCPUs (AMD EPYC).", "r²SCAN+rVV10 climbing elastic band in our DFT code, with a search for lower electronic states at its top, 2 runs (73 atoms): 437 to 615 s each on 16 vCPUs (AMD EPYC, Intel Xeon).", "single points in our DFT code, with searches for lower electronic states, by r²SCAN+rVV10, rev-vdW-DF2, RPBE, 4 runs (1 to 73 atoms): 66 to 229 s each on 16 vCPUs (AMD EPYC).", "HSE06+rVV10 single point in our DFT code, started from r²SCAN+rVV10's, with searches for lower electronic states, 2 runs (73 atoms): 27 to 33 s each on one H100.", "single points in our DFT code, with searches for lower electronic states, by r²SCAN+rVV10 (72 atoms): 58 s on 16 vCPUs (AMD EPYC).", "HSE06+rVV10 single point in our DFT code, started from r²SCAN+rVV10's, with searches for lower electronic states, 2 runs (1 to 72 atoms): 17 to 45 s each on one H200.", "r²SCAN+rVV10 relaxation of the solid metal in our DFT code (1 atoms): 10 s on 8 vCPUs (AMD EPYC)."]}